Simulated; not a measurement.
{"formula": "BaSe", "space_group": "Fm-3m", "property": "the electronic and static permittivities, Born charges and optical vibrations at Γ", "method": {"name": "the dielectric response, starting from the crystal as relaxed in PBE", "program": "our DFT code", "run_in": "PBE", "as_run": ["Our DFT code calculated the response to a field and the vibrations at Γ by perturbation theory in PBE, for the relaxed crystal. The k-mesh may be coarse for the vibrations. It wasn't refined further, since a small error in their forces would change the static permittivity by under 4%."], "by_quantity": ["birefringence: PBE, of the electrons alone, at long wavelengths; in size", "refractive index: PBE, of the electrons alone, at long wavelengths"], "in_general": "Perturbation theory gives the electronic permittivity and, except in most magnets, the Born charges. Where it can't take the ground state's functional, another stands in. Harmonic vibrations give the ions' part. Against measurements, r²SCAN's electronic permittivity was typically 5% off (HSE06's 2%), at worst 31% high or 66% low, and the top frequency 3%. Across 120 crystals, r²SCAN's static permittivity was typically 4% off below 20, and 21% above. Our DFT code gives the electrons' response and force constants. A repeat uses VASP. Our own scripts take slopes where runs give only forces or Berry phases, impose symmetry and sum rules, find the modes, and apply Gonze and Lee's formulas."}, "notes": ["Our DFT code calculated the response to a field and the vibrations at Γ by perturbation theory in PBE, for the relaxed crystal. The k-mesh may be coarse for the vibrations. It wasn't refined further, since a small error in their forces would change the static permittivity by under 4%."], "values": {"electronic_permittivity": 5.23, "static_permittivity": 14.3, "refractive_index": 2.286, "birefringence": 0, "lowest_optical_vibration_at_Γ_in_cm⁻¹": 99, "highest_vibration_at_Γ_without_the_longitudinal_shift_in_cm⁻¹": 99, "highest_vibration_at_Γ_with_the_longitudinal_shift_in_cm⁻¹": 164}, "structure": {"cell": {"a": 6.657}, "sites": [["Ba", "4a", 0, 0, 0], ["Se", "4b", 0.5, 0.5, 0.5]], "relaxed_in": "PBE", "starting_structure": "a measured one from the Crystallography Open Database"}, "notes_on_the_results": {"notes": ["Electronic permittivity ε∞, with the ions held: 5.23. Well below the gap and above the vibrations, the mean gives a refractive index of 2.286.", "Born charges in e, as means over directions: Ba +2.59, Se −2.59.", "Static permittivity, with the ions free and the cell held: 14.3. The ions' part comes from the vibration at 99 cm⁻¹, whose kinetic energy is 63% Se and 37% Ba.", "Optical vibrations at Γ, without the longitudinal shift, in cm⁻¹: 99* (×3). Those marked * are infrared-active. With the field that a long polar wave brings, the highest frequency in any direction is 164 cm⁻¹."]}, "run_times": {"this_calculation": ["Our DFT code, PBE DFPT Γ-point phonons, permittivity and Born charges with their ground state (2 atoms, 6×6×6 k-mesh, 6×6×6 k-mesh for the field's response in a reduced basis): 41 s on 4 vCPUs (Intel Xeon)."]}}